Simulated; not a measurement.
{"formula": "AgZn", "space_group": "Pm-3m", "property": "phonon-limited electrical resistivity", "method": {"name": "Harmonic phonons and their coupling to the electrons by linear response in r²SCAN, without spin–orbit coupling, and then the Boltzmann equation, whose result our own script scales to the converged plasma energy", "program": "dft", "known_error": "In our tests it gave 0.35 to 1.6 times the measured resistivities of 37 compounds, and typically 0.85 times."}, "notes": ["The mesh of phonons stands for a supercell 16 Å wide. The electrons' smearing of 0.4 eV, with which the phonons were calculated, can hide a weak charge-density wave. For the sums over the Fermi surface, the phonons and their coupling were interpolated onto a much denser mesh.", "The wire is a square one along an edge of the cubic cell, whose walls scatter every electron diffusely. Wires in other directions may differ: in our two tests on cubic metals, they gave up to 7% more in NiAl, and about twice as much in ReO₃.", "In our tests on 20 superconductors, λ in r²SCAN was typically 1.5 times the value inferred from experiment.", "The remaining notes are on the crystal's structure and ground state.", "A real form can lie above another if it is made at high pressure or temperature. DFT can also misrank two forms, as r²SCAN puts rutile above anatase, and hcp Co above bcc."], "structure": {"cell": {"a": 3.141}, "sites": [["Ag", "1a", 0, 0, 0], ["Zn", "1b", 0.5, 0.5, 0.5]], "relaxed_in": "r²SCAN", "starting_structure": "a measured one from the Crystallography Open Database"}, "values": {"resistivity_300K_microohm_cm": 5.4, "resistivity_rise_300K_percent_per_K": 0.34, "resistivity_77K_microohm_cm": 1.1, "resistivity_of_8nm_wire_along_best_of_three_axes_300K_microohm_cm": 14, "current_weighted_mean_free_path_300K_nm": 16, "drude_lifetime_300K_fs": 9.7, "electronic_thermal_conductivity_by_wiedemann_franz_300K_W_per_m_K": 140, "plasma_energy_eV": 9.7, "root_mean_square_fermi_speed_1e6_m_per_s": 1.54, "states_of_both_spins_at_fermi_level_per_eV_per_atom": 0.23, "electron_phonon_coupling_lambda": 0.4, "transport_electron_phonon_coupling": 0.43, "phonon_energy_below_which_half_of_the_transport_coupling_lies_meV": 8.1, "phonon_energy_below_which_half_of_the_resistivity_at_77K_lies_meV": 7.4}, "measured": ["Measured on ZnAg (phase not stated): resistivity 6.2 μΩ cm (298 K)."], "ground_state": {"method": "r²SCAN", "program": "dft", "energy_above_hull_meV_per_atom": 17, "magnetic_order": "none"}, "notes_on_the_results": {"notes": ["In μΩ cm, the resistivity is 1207 times the transport coupling, λ_tr, over the square of the plasma energy in eV, times 0.99 for how fully 300 K excites the phonons, and times 0.99 for the rest: the current favours the states that scatter least, and the bands change within kT of the Fermi level. The rise with temperature and the value at 77 K are by Ziman's formula, which at 77 K lay 10 to 80% above the full Boltzmann equation in our tests.", "The mean free path isn't scaled to the converged plasma energy, and its convergence with the mesh for the Fermi surface wasn't checked. With an eighth of the points on the mesh for the Fermi surface, the resistivity comes out within 1%, and the wire's differs by under 1%. The full mesh's density of states is within 3% of the converged one. There were 2 runs, in which the phonons' mesh, the k-points and the Fermi surface's mesh stood for supercells of the following widths. At 13, 40 and 98 Å, the softest phonons depended much on their interpolation, and λ was 0.40. The run at 16, 47 and 113 Å gave this result. At q = (0.5, 0, 0) and q = (0.5, 0.5, 0) in the reciprocal axes of the cell that is given, where a distortion would double the primitive cell, the phonons are merely interpolated, so an instability there could be missed.", "The remaining notes are on the crystal's structure and ground state.", "Another structure of this formula, one from the Materials Project in space group Pm, lies 8 meV per atom below the crystal."]}, "run_times": {"this_property": ["r²SCAN single point (2 atoms, 250 k-points): 3 s on 4 vCPUs (Intel Xeon 6975P-C).", "r²SCAN relaxation, 2 runs (2 atoms, 4 steps): 6 s (6,912 k-points) and 7 s (2,916 k-points) on 4 vCPUs.", "r²SCAN DFPT electron–phonon coupling with its ground state, Boltzmann resistivity and Eliashberg equations, 2 runs (2 atoms): 91 s (15×15×15 k-mesh, 5×5×5 q-mesh, 36×36×36 fine k- and q-mesh) and 2.5 min (1,458 k-points, 54-point q-mesh, 21,296-point fine k- and q-mesh) on 16 vCPUs (AMD EPYC).", "Together these used 66 vCPU-minutes."]}}